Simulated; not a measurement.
{"formula": "Tm2OS2", "space_group": "P2_1/c", "property": "surface energy and band edges", "of": {"face": "(1 0 -2)", "termination": "S, with Tm at 0.53 Å beneath it as cut"}, "method": {"name": "r²SCAN on a slab, with HSE06 for the band edges that are marked so", "program": "our DFT code", "known_error": "In our tests on ten faces, ionisation energies were on average 0.4 eV off in HSE06 and 0.8 in r²SCAN, and up to 1.1 and 1.7 too low (MgO), and seven faces' affinities 0.3 and 0.4 eV off on average, and up to 0.9 and 1.2; the surface energy is untested."}, "notes": ["The cut isn't flat, but goes round some atoms.", "The cut breaks 14.3 Tm–S (2.73 to 3.15 Å) and 3.6 Tm–O (2.20 Å) bonds per nm², for the two new faces together.", "The band edges leave out the 4f levels of Tm, which may really lie in the gap and set the ionisation energy or the affinity.", "The slab is bare and stoichiometric. A learned potential (PET-OMat) chose its cut and starting positions, from which r²SCAN relaxed it, with its middle held. A reconstruction may have been missed.", "The remaining notes are on the crystal's structure and ground state.", "Tm is calculated as trivalent, with its 4f electrons held in the core, so their moment and levels are left out. Its PAW file is pslibrary's, regenerated with an added f projector that was set by agreement with VASP.", "Tm's empty 4f level may really lie below the conduction band, and narrow the gap.", "The gap in r²SCAN is usually too narrow, unless a real 4f level lies inside it."], "structure": {"cell": {"a": 8.144, "b": 6.757, "c": 6.757, "beta": 99.61}, "sites": [["Tm", "4e", 0.0748, 0.1462, 0.3248], ["Tm", "4e", 0.3605, 0.5532, 0.2502], ["O", "4e", 0.1162, 0.0869, 0.65], ["S", "4e", 0.1813, 0.6309, 0.5802], ["S", "4e", 0.4246, 0.2226, 0.4693]], "relaxed_in": "r²SCAN", "starting_structure": "a calculated one from the Materials Project", "slab": {"atoms": 120, "thickness_A": 19.7, "surface_cell": {"a": 6.76, "b": 16.56, "gamma": 90.0}}}, "values": {"surface_energy_J_per_m2": 0.83, "ionisation_energy_eV": 5.87, "electron_affinity_eV": 2.79, "ionisation_energy_hse06_eV": 6.24, "electron_affinity_hse06_eV": 2.56, "gap_at_face_eV": 3.08, "tensile_surface_stress_averaged_over_directions_N_per_m": 1.2, "outer_atoms_move_out_from_slab_middle_A": {"S": -0.09}}, "ground_state": {"method": "r²SCAN", "program": "our DFT code", "energy_above_hull_meV_per_atom": 19, "magnetic_order_without_4f_moments": "none"}, "run_times": {"this_property": ["The learned potential PET-OMat, first guess at the structure, which DFT may not use (20 atoms): 8 s on 4 vCPUs (Intel Xeon).", "The learned potential PET-OMat, screening and relaxations of candidate slabs, 4 runs: from 64 s (at most 128 atoms, 1 face) to 7.6 min (at most 128 atoms, 17 faces) on 16 vCPUs (AMD EPYC), summing to 15 min.", "Our DFT code, r²SCAN relaxation in a fixed cell, 6 runs (cell with vacuum): from 21 s (40 atoms, 9 k-points, 4 steps) to 62 s (120 atoms, 3 k-points, 5 steps) on 16 vCPUs (AMD EPYC), summing to 3.3 min.", "Our DFT code, r²SCAN single point, 7 runs (cell with vacuum): from 15 s (40 atoms, 9 k-points) to 74 s (120 atoms, 6 k-points) on 16 vCPUs (AMD EPYC), summing to 3.5 min.", "Our DFT code, r²SCAN single point, 5 runs: from 11 s (20 atoms, 3×3×3 k-mesh) to 29 s (40 atoms, 4 k-points, cell with vacuum) on 4 vCPUs (AMD EPYC), summing to 1.7 min.", "Our DFT code, r²SCAN single point with band energies, 3 runs (cell with vacuum): from 43 s (60 atoms, 9 k-points, bands at 16 k-points) to 2.3 min (120 atoms, 6 k-points, bands at 14 k-points) on 16 vCPUs (AMD EPYC), summing to 4.1 min.", "Our DFT code, r²SCAN single point with band energies, 2 runs (20 atoms, bands at 1 k-point): 10 s (18 k-points) and 12 s (3×3×3 k-mesh) on 4 vCPUs (AMD EPYC).", "Our DFT code, HSE06 single point with band energies (20 atoms, 18 k-points, bands at 1 k-point): 83 s on 16 vCPUs (AMD EPYC).", "Our DFT code, HSE06 single point (80 atoms, 2 k-points, cell with vacuum): 37 min on 32 vCPUs (AMD EPYC).", "Our DFT code, HSE06 single point, 2 runs (40 atoms, 4 k-points, cell with vacuum): 8.9 to 11 min each on 16 vCPUs (AMD EPYC).", "Together these used 33 vCPU-hours.", "These runs were for 3 cuts of its faces together."]}}